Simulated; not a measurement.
{"formula": "Sr2Zn2O2TeS", "space_group": "P3m1", "property": "electronic permittivity and Born charges", "method": {"name": "HSE06 perturbation theory, with the ions held, on the structure from r²SCAN", "program": "dft", "known_error": "In our tests of HSE06 on 19 crystals without moments, the electronic permittivity was typically 2% from the measured one, and at worst 35% too low."}, "notes": ["The indices and the reflectance, at normal incidence, hold well below the gap and above the vibrations, and the polarisability is by Clausius and Mossotti's relation. A single permittivity is a mean over directions, and the single index and the reflectance follow from the mean electronic permittivity. The principal indices are listed lowest first, and the birefringence is their spread.", "Tensors have x along a and y in the plane of a and b, and a Born tensor is that of the atom at its site's listed position, with a row for each direction of the field. An element's sites are numbered in the structure's order.", "The structure's stability wasn't tested in HSE06.", "The values leave out spin–orbit coupling.", "The remaining notes are on the crystal's structure and ground state.", "The gap of an oxide of Zn, Cd, In or tetravalent Sn in r²SCAN is often half the real one.", "With spin–orbit coupling a gap in r²SCAN is usually too narrow, so it needn't be nearer the real one than the gap without."], "caution": "Some of these results are doubtful; see the notes after them.", "values": {"electronic_permittivity": 4.75, "refractive_index": 2.18, "principal_refractive_indices": [2.018, 2.257, 2.257], "birefringence": 0.238, "reflectance_below_the_gap": 0.138, "electronic_polarisability_Å3_per_formula_unit": 22.6, "electronic_permittivity_tensor": [[5.09, 0, 0], [0, 5.09, 0], [0, 0, 4.07]], "born_charges_e": [{"site": "Sr1", "mean": 2.53, "tensor": [[2.45, 0, 0], [0, 2.45, 0], [0, 0, 2.68]]}, {"site": "Sr2", "mean": 2.51, "tensor": [[2.43, 0, 0], [0, 2.43, 0], [0, 0, 2.65]]}, {"site": "Zn1", "mean": 2.12, "tensor": [[2.27, 0, 0], [0, 2.27, 0], [0, 0, 1.81]]}, {"site": "Zn2", "mean": 1.91, "tensor": [[2.09, 0, 0], [0, 2.09, 0], [0, 0, 1.54]]}, {"site": "O1", "mean": -2.4, "tensor": [[-2.22, 0, 0], [0, -2.22, 0], [0, 0, -2.75]]}, {"site": "O2", "mean": -2.42, "tensor": [[-2.23, 0, 0], [0, -2.23, 0], [0, 0, -2.82]]}, {"site": "Te", "mean": -1.97, "tensor": [[-2.26, 0, 0], [0, -2.26, 0], [0, 0, -1.39]]}, {"site": "S", "mean": -2.27, "tensor": [[-2.53, 0, 0], [0, -2.53, 0], [0, 0, -1.73]]}]}, "structure": {"cell": {"a": 4.063, "c": 11.906}, "sites": [["Sr", "1a", 0, 0, 0], ["Sr", "1b", "1/3", "2/3", 0.4688], ["Zn", "1c", "2/3", "1/3", 0.2556], ["Zn", "1c", "2/3", "1/3", 0.7865], ["O", "1c", "2/3", "1/3", 0.4139], ["O", "1c", "2/3", "1/3", 0.9453], ["Te", "1a", 0, 0, 0.6895], ["S", "1b", "1/3", "2/3", 0.1912]], "relaxed_in": "r²SCAN", "starting_structure": "a calculated one from the Open Quantum Materials Database"}, "ground_state": {"method": "r²SCAN", "program": "dft", "energy_above_hull_meV_per_atom": 26, "magnetic_order": "none"}, "notes_on_the_results": {"notes": ["Those differ slightly, which adds to the error of any difference between the runs, and can by itself fail a check.", "The field's k-mesh was a little too coarse. So HSE06's response is corrected by two thirds of the change that r²SCAN shows from that mesh to a converged one, since HSE06's electronic permittivity changed by about that share in our tests. Uncorrected, the mean electronic permittivity is 4.68.", "Where the gap without exact exchange is narrow or closed, as it is here, HSE06's electronic permittivity can be far off."]}, "run_times": {"this_property": ["HSE06 single point (8 atoms, 54 k-points): 15 s on 16 vCPUs (AMD EPYC).", "HSE06 DFPT permittivity and Born charges with their ground state (8 atoms, 54 k-points): 4.8 min on 16 vCPUs (AMD EPYC).", "r²SCAN DFPT permittivity and Born charges with their ground state (8 atoms, 54 k-points): 74 s on 4 vCPUs (AMD EPYC).", "r²SCAN DFPT permittivity and Born charges with their ground state (8 atoms, 144 k-points, 576-point k-mesh for the density and further k-points of its own for the field's response): 41 s on 16 vCPUs (AMD EPYC).", "Together these used 97 vCPU-minutes."]}}